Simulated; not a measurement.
{"formula": "EuMgCdAs2", "space_group": "P3m1", "property": "electric field gradients and quadrupole couplings", "method": {"name": "r²SCAN", "program": "dft", "known_error": "In our tests on 74 crystals, none a known magnet or with a U, 83 quadrupole couplings lay typically 10% from the measured ones, but small ones can be far off, and in four salts with nearly degenerate d orbitals Fe's Mössbauer splittings were mostly 1.6 to 3 times too large."}, "notes": ["The gradients are for atoms at rest. Vzz is the tensor's principal value of largest size. A coupling is the size of eQVzz/h, for the isotope's tabulated quadrupole moment Q (Stone, IAEA, INDC(NDS)-0833, 2021). A site's number counts its element's sites in the structure's order.", "Spin–orbit coupling is left out, which can move the gradients at and beside Eu. In our tests it moved some heavy elements' by next to nothing, and Bi's in Bi₂Se₃ by over half.", "We haven't compared a gradient at Eu with measurement, so the known error doesn't cover it.", "The gradients are those of the magnetic state, whose order, uneven filling of the orbitals or slight distortion can give a site a gradient or an asymmetry that the structure's symmetry forbids. Where it makes a site's atoms differ, the largest is given. An NQR line leaves out the hyperfine field of that order, which would split it.", "The remaining notes are on the crystal's structure and ground state.", "r²SCAN can make the volume of a compound of divalent Eu 5% too small.", "r²SCAN can choose the wrong magnetic order in a metal."], "caution": "Some of these results are doubtful; see the notes after them.", "values": {"sites": {"Eu": {"Vzz_1e21_V_per_m2": 0.22, "asymmetry": 0.0, "isotope": "151Eu", "quadrupole_coupling_size_MHz": 4.71, "highest_NQR_line_MHz": 1.41}, "Mg": {"Vzz_1e21_V_per_m2": 0.16, "asymmetry": 0.0, "isotope": "25Mg", "quadrupole_coupling_size_MHz": 0.765, "highest_NQR_line_MHz": 0.229}, "Cd": {"Vzz_1e21_V_per_m2": 0.72, "asymmetry": 0.0}, "As1": {"Vzz_1e21_V_per_m2": -5.76, "asymmetry": 0.0, "Vzz_axis": "along c (towards a neighbouring Mg)", "isotope": "75As", "quadrupole_coupling_size_MHz": 43.3, "highest_NQR_line_MHz": 21.6}, "As2": {"Vzz_1e21_V_per_m2": 6.32, "asymmetry": 0.0, "Vzz_axis": "along c (towards a neighbouring Cd)", "isotope": "75As", "quadrupole_coupling_size_MHz": 47.5, "highest_NQR_line_MHz": 23.8}}}, "structure": {"cell": {"a": 4.423, "c": 7.267}, "sites": [["Eu", "1a", 0, 0, 0], ["Mg", "1b", "1/3", "2/3", 0.372], ["Cd", "1c", "2/3", "1/3", 0.6345], ["As", "1b", "1/3", "2/3", 0.7532], ["As", "1c", "2/3", "1/3", 0.2537]], "relaxed_in": "r²SCAN", "starting_structure": "a calculated one from the Open Quantum Materials Database"}, "ground_state": {"method": "r²SCAN", "program": "dft", "energy_above_hull_meV_per_atom": 0, "magnetic_order": "ferromagnetic", "kind_of_order_is_decided_in_this_method": false}, "notes_on_the_results": {"notes": ["By Löwdin's projections, As1's p orbital along the axis of Vzz holds 1.54 electrons, and the two across it 1.46 each on average; As2's p orbital along the axis of Vzz holds 1.49 electrons, and the two across it 1.55 each on average. These counts move charge from anions to cations, so they compare only between sites with like neighbours, and to about 0.03 electron. In our tests an imbalance of under 0.2 electron followed the gradient poorly.", "At Eu, Mg and Cd, a coarser mesh of k-points may change the gradient by up to a quarter, or by 0.04 × 10²¹ V/m² where it is small.", "The remaining notes are on the crystal's structure and ground state.", "The magnetic order is undecided, since the lowest states are too close to rank with confidence.", "r²SCAN puts europium's filled 4f states too high, which often closes a gap, and then makes its magnetic order unreliable. In that functional the crystal's electrons nearly fill whole bands, so the real one may well be a semiconductor."]}, "run_times": {"this_property": ["r²SCAN single point with electric field gradients, 2 runs (5 atoms, spin-polarised): 52 s (1,944 k-points) and 2.1 min (3,600 k-points) on 16 vCPUs (Intel Xeon).", "r²SCAN single point (5 atoms, 900 k-points, spin-polarised): 78 s on 4 vCPUs (AMD EPYC).", "Together these used 52 vCPU-minutes."]}}